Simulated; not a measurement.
{"formula": "KCuCdF6", "space_group": "Imma", "property": "magnetic ordering temperature, exchange couplings and magnons", "method": {"name": "r²SCAN fit to collinear orders' energies, with a classical Monte Carlo", "program": "The DFT code and UppASD 6.0.2", "known_error": "Our tests had too few crystals with such spins to give its error."}, "notes": ["The couplings are from the energies of collinear orders, with the relaxed crystal held. 14 runs were made, in cells of up to 36 atoms. The k-meshes have 24 to 48 points.", "The Curie–Weiss temperature is much rougher than an ordering temperature, and can have the wrong sign where couplings compete.", "With the same couplings, quantum spins S would have mean-field and Curie–Weiss temperatures (S + 1)/S times as large as these classical ones.", "The remaining notes are on the crystal's structure and ground state.", "r²SCAN can choose the wrong magnetic order, or give one to a crystal that really has none."], "caution": "Some of these results are doubtful; see the notes after them.", "structure": {"cell": {"a": 7.309, "b": 7.171, "c": 9.865}, "sites": [["K", "4e", 0, 0.25, 0.6559], ["Cu", "4a", 0, 0, 0], ["Cd", "4c", 0.25, 0.25, 0.25], ["F", "4e", 0, 0.25, 0.0555], ["F", "4e", 0, 0.25, 0.3656], ["F", "16j", 0.1804, 0.0307, 0.8672]], "relaxed_in": "r²SCAN", "starting_structure": "a calculated one from the Alexandria database"}, "values": {"neel_temperature_K": null}, "ground_state": {"method": "r²SCAN", "program": "dft", "energy_above_hull_meV_per_atom": 14, "magnetic_order": "antiferromagnetic"}, "notes_on_the_results": {"notes": ["This fit gave KCuF₃ five times its measured temperature, so with spins on Cu none of the figures below is given as a value.", "They are fitted to E = −Σ J e·e over pairs of unit vectors, so a positive J favours parallel spins. There are 6 couplings, out to 7.3 Å, which take in those of longer bonds. Of the couplings, 1 is too small to tell from none, and taken as none. The fit misses the energies by 0.03 meV per spin, where those energies span 97 meV per spin. The spins are Cu 2.0 μB, by the orders' net moments.", "The chief couplings in meV, each with the first atom's number of such neighbours and how their spins lie: Cu–Cu −43.2 (2 at 3.59 Å, opposed), −2.6 (4 at 6.14 Å, opposed), −0.09 (4 at 7.11 Å, parallel), −0.03 (4 at 7.11 Å, parallel), −1.2 (2 at 7.17 Å, parallel).", "All of one atom's couplings add up to: Cu +93.8 meV. In such a sum each counts as positive where it favours this order. In the model, parallel spins lie 97 meV per spin above this order, with the structure held.", "In the model this order is stable against every small turn, so no spiral, canting or other order lies lower.", "In a classical Monte Carlo (UppASD) it orders at 146 K, against 363 K in mean field. The Curie–Weiss temperature is −386 K for these classical spins.", "Magnons, by UppASD's linear spin-wave theory without anisotropy: their band is 92 meV wide, and long waves travel at 47 km/s in the fastest direction and 17 in the slowest.", "The remaining notes are on the crystal's structure and ground state.", "Without a U, the gap in r²SCAN of a compound with moments on an open d shell can be several times too narrow."]}, "run_times": {"this_property": ["r²SCAN single point, 2 runs (18 atoms, 48 k-points, spin-polarised): 8 to 10 s each on 4 vCPUs (AMD EPYC).", "r²SCAN single point, 12 runs (36 atoms, 24 k-points, spin-polarised): 7 to 24 s each on 16 vCPUs, summing to 2.1 min.", "UppASD, classical Heisenberg Monte Carlo temperature scan with the model's ground state and spin waves (2 spins and 16 couplings per cell, supercells of some thousands of spins): 25 s on 16 vCPUs (AMD EPYC).", "Together these used 42 vCPU-minutes."]}}